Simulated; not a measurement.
{"formula": "Ni0.625Cu0.375WO4", "space_group": "P2/c", "property": "random alloy", "of": {"alloy": "Ni1-xCuxWO4", "x": 0.375}, "method": {"name": "r²SCAN+U (U = 2.4 eV on Ni and 3 eV on W) on a special quasirandom cell of 96 atoms, at 0 K and without the entropy of mixing; the gap is HSE06's without spin–orbit coupling, from that cell's highest filled level to its lowest empty one", "program": "The DFT code, and icet 4.0 for the arrangement", "known_error": "In our tests on 44 magnetic insulators of 3d metals, HSE06 missed the measured gap, mostly an edge of absorption, by 0.7 eV on average, and was usually too wide."}, "notes": ["The gap is that of one small arrangement, whose outermost levels may lie on a few atoms, so it can differ in a larger cell.", "In our tests two codes' mixing energies differed by up to 1.3 meV per atom, which here would be 0.03 eV in the interaction parameter.", "r²SCAN+U can choose the wrong magnetic order for an end member, or give one to a crystal that really has none.", "The distances are means over each shared site's 6 nearest atoms.", "The formation energy is relative to fcc Cu, Ni's fitted energy, W's fitted energy and O₂'s fitted energy.", "r²SCAN binds monovalent Cu in oxides too weakly against divalent Cu and the metal, by about 0.1 eV for each Cu atom in our test against measurement. So it makes Cu₂O unstable against CuO and Cu, though the real one is stable."], "values": {"band_gap_eV": 3.21, "mixing_energy_meV_per_atom": 7.5, "interaction_parameter_eV_per_shared_site": 0.193, "formation_energy_eV_per_atom": -1.857, "net_spin_moment_μB_per_atom": 0.0, "mean_sizes_of_spin_moments_in_atomic_spheres_μB": {"Cu": 0.7, "Ni": 1.7}, "density_g_per_cm3": 7.92, "volume_Å3_per_atom": 10.78, "volume_above_vegards_law_percent": -1.0, "mean_nearest_neighbour_distances_Å": {"Ni–O": 2.07, "Cu–O": 2.07}}, "structure": {"cell": {"a": 4.62, "b": 5.717, "c": 4.901, "beta": 90.95}, "sites": [[{"Ni": 0.625, "Cu": 0.375}, "2e", 0, 0.1596, 0.25], ["W", "2f", 0.5, 0.6784, 0.25], ["O", "4g", 0.2412, 0.1258, 0.5917], ["O", "4g", 0.2816, 0.3924, 0.0657]], "relaxed_in": "r²SCAN+U", "starting_structure": "one between the relaxed NiWO4 and CuWO4, both begun in the structure of NiWO4, which is a measured one from the Crystallography Open Database"}, "ground_state": {"method": "r²SCAN+U", "program": "dft", "energy_above_hull_meV_per_atom": 10}, "notes_on_the_results": {"notes": ["The cell's spins were started in the antiferromagnetic order that was found for NiWO4. No other start was tried, so a lower state may exist, and a real alloy's spins may be disordered. The mixing energy is taken from each end member's own lowest state, which for CuWO4 is antiferromagnetic.", "The search for the arrangement kept half of the Cu atoms on the sites of each direction of spin, as a random alloy has them on average. The cell is partly ordered, since its pairs' correlations miss a random alloy's by up to 0.56, so its mixing energy may differ from a random alloy's.", "The structure is the supercell's average, in NiWO4's symmetry, and the atoms lie up to 0.16 Å from its sites. A learned potential took the relaxation's first steps, and DFT finished it."]}, "run_times": {"this_property": ["r²SCAN+U single point, 15 runs: from 8 s (12 atoms, 72 k-points, light settings) to 84 s (24 atoms, 150 k-points, spin-polarised) on 4 vCPUs, summing to 5.2 min.", "r²SCAN+U single point, 7 runs (spin-polarised): from 7 s (24 atoms, 36 k-points, light settings) to 12 min (96 atoms, 4×4×4 k-mesh) on 16 vCPUs, summing to 13 min.", "r²SCAN+U relaxation (12 atoms, 72 k-points, spin-polarised, 7 steps): 41 s on 4 vCPUs (Intel Xeon Platinum 8488C).", "r²SCAN+U relaxation (96 atoms, 12 k-points, spin-polarised, 5 steps): 9.2 min on 16 vCPUs (Intel Xeon).", "r²SCAN+U single point with band energies, 3 runs (24 atoms, spin-polarised): from 61 s (150 k-points, bands at 26 k-points) to 69 s (24 k-points, bands at 15 k-points) on 4 vCPUs, summing to 3.3 min.", "r²SCAN+U single point with band energies, 2 runs (96 atoms, 4×4×4 k-mesh, spin-polarised): 18 min (bands at 68 k-points) and 20 min (bands at 119 k-points) on 16 vCPUs (Intel Xeon).", "r²SCAN+U+SOC single point with band energies (24 atoms, 24 k-points, bands at 15 k-points): 99 s on 16 vCPUs (AMD EPYC).", "The learned potential PET-MAD, first guess at the structure, which DFT may not use (12 atoms): 11 s on 4 vCPUs (AMD EPYC).", "r²SCAN+U single point, 8 runs (12 atoms): from 10 s (144 k-points, light settings) to 21 s (144 k-points, spin-polarised, light settings) on 4 vCPUs (AMD EPYC), summing to 2.0 min.", "r²SCAN+U single point, 19 runs (spin-polarised): from 11 s (24 atoms, 80 k-points, light settings) to 37 s (24 atoms, 144 k-points) on 16 vCPUs (AMD EPYC), summing to 5.0 min.", "r²SCAN+U relaxation, 4 runs (spin-polarised): from 16 s (12 atoms, 144 k-points, 7 steps) to 69 s (24 atoms, 144 k-points, 10 steps) on 16 vCPUs (AMD EPYC), summing to 2.8 min.", "r²SCAN+U single point with band energies, 3 runs (24 atoms, 144 k-points, spin-polarised): from 26 s (bands at 15 k-points) to 57 s (bands at 155 k-points) on 16 vCPUs (AMD EPYC), summing to 1.9 min.", "The learned potential PET-OMat, relaxations of the shaken end members, with the choice of their supercell (96 atoms): 56 s on 4 vCPUs (AMD EPYC).", "icet and the learned potential PET-OMat, search for a special quasirandom structure, and its relaxation to start DFT from, 2 runs (96 atoms): 73 s to 1.9 min each on 4 vCPUs (AMD EPYC).", "r²SCAN+U relaxation, unconverged (96 atoms, 12 k-points, spin-polarised, 7 steps): 12 min on 16 vCPUs (Intel Xeon).", "HSE06 single point with band energies (96 atoms, 8 k-points, bands at 1 k-point, spin-polarised): 13 min on 32 vCPUs (Intel Xeon).", "Together these used 30 vCPU-hours.", "Of these, the runs added for a random alloy's supercell (methods run: r²SCAN+U, a learned potential, HSE06) used 30 vCPU-hours.", "A calculation may also rest on runs that weren't added for it.", "Its runs, timed or not, include those on its pure end members."]}}